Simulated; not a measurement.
{"formula": "SrGa2O4", "space_group": "P2_1/c", "property": "point defect", "of": {"defect": "Tb on Sr's site", "site": ["Sr", "4e", 0.4639, 0.7374, 0.151]}, "method": {"name": "r²SCAN supercell at one k-point, searched from several starting structures in PBEsol, corrected for its size, and set against HSE06's band edges, with the 4f electrons of Tb held in the core, as many as Tb³⁺ has", "program": "VASP 6.6.1, with our DFT code for the band edges and the permittivity, and pydefect 0.10.1 for the correction", "known_error": "This sort of defect wasn't checked systematically, but donors' levels deeper than 0.1 eV were 0.4 eV from measured ones on average, and anion vacancies' 0.6 eV; any level at which the 4f shell of Tb gains or loses an electron is missing, and so is any charge that needs one; formation energies were 0.5 eV off for Schottky and Frenkel pairs, nearly all in halides, and a like calculation of neutral oxygen vacancies was 0.8 eV off."}, "notes": ["Charges from +1 to −1 were calculated, in a supercell of 112 atoms whose images lie 12.3 Å apart. There, at one mean-value k-point, away from Γ, VASP relaxed eleven defect structures with PBEsol, and then, with r²SCAN, the best at each charge that the defect held. A relaxation stops, often at its first step in the second functional, once it is predicted to gain under 4 meV more in the first or 8 meV in the second, and that gain is counted. One that runs out of steps may have up to 50 meV left. The size correction (after Kumagai and Oba) uses a static permittivity of 8.4 to 11.0 by axis. Of two sites it is on the one that is lowest at a charge of +1, by 0.27 eV in PBEsol. Its other charges were started only there, and on another site its levels may differ.", "The competing phases have Tb only as trivalent, so a real phase with another valence could raise the defect's least cost.", "The remaining notes are on the crystal's structure and ground state.", "The gap in r²SCAN is typically 20 to 30% too narrow, by our tests."], "caution": "Some of these results are doubtful; see the notes after them.", "values": {"host_band_gap_eV": 4.93, "stable_charges": [1, 0], "transition_levels": [{"charges": "+1/0", "above_valence_band_eV": 4.88, "below_conduction_band_eV": 0.05, "kind": "shallow donor"}], "formation_energy_with_fermi_level_at_valence_band_top_eV": {"+1": -2.92, "0": 1.96}, "formation_energy_with_fermi_level_in_mid_gap_eV": -0.46, "growth_for_these_energies": {"favours_the_defect": "most", "chemical_potentials_from_elements_at_0_K_eV": {"Tb": -4.34, "Sr": -2.69}, "in_equilibrium_with": ["elemental Ga", "solid Tb₃Ga₅O₁₂ from the Materials Project"]}}, "structure": {"cell": {"a": 8.387, "b": 8.99, "c": 10.687, "beta": 93.98}, "sites": [["Sr", "4e", 0.0041, 0.2119, 0.3692], ["Sr", "4e", 0.4639, 0.7374, 0.151], ["Ga", "4e", 0.1777, 0.0559, 0.1402], ["Ga", "4e", 0.2201, 0.5645, 0.3697], ["Ga", "4e", 0.2945, 0.1078, 0.6206], ["Ga", "4e", 0.3043, 0.5948, 0.8901], ["O", "4e", 0.0212, 0.0114, 0.8203], ["O", "4e", 0.1524, 0.2439, 0.076], ["O", "4e", 0.2173, 0.5647, 0.0419], ["O", "4e", 0.2261, 0.7495, 0.2926], ["O", "4e", 0.2594, 0.5859, 0.5395], ["O", "4e", 0.2829, 0.0792, 0.2983], ["O", "4e", 0.3516, 0.0585, 0.7859], ["O", "4e", 0.4903, 0.161, 0.5669]], "relaxed_in": "r²SCAN", "starting_structure": "a calculated one from the Materials Project"}, "ground_state": {"method": "r²SCAN", "program": "our DFT code", "energy_above_hull_meV_per_atom": 0, "magnetic_order": "none"}, "notes_on_the_results": {"notes": ["Aligned by the mean electrostatic potential, HSE06's valence-band top lies 0.77 eV below r²SCAN's, and its conduction-band bottom 0.33 eV above r²SCAN's, whose gap is 3.83 eV with the supercell's settings. Unless it is said below, a deep level stays put while those edges move, so its depth changes by that edge's shift.", "The level (+1/0) is shallow: no deeper state of its electron was found by a search that began in PBEsol, and a hydrogen-like model with a calculated band mass of 0.38 free-electron masses binds it by roughly 0.053 eV.", "At a charge of +1, it has 6 O at 2.27 to 2.56 Å, where Sr had 6 O at 2.46 to 2.78 Å.", "The 4f electrons of Tb are held in the core, so any band edge, level or trapping that they would bring is left out. At a charge of −1 the extra electrons spread widely from each of the search's usual starting structures that settled in PBEsol, whose conduction band lies too low. So four distorted starting structures were relaxed again at a k-point where that band lies 0.52 eV higher. None gave a settled structure with those electrons localised in the gap. A DX centre isn't ruled out.", "O₂ is taken as no richer than at 1000 K and 1 bar, and all else is at 0 K. With the Fermi level less than 2.92 eV above the valence-band top its energy is below zero, so it would form until it had pushed the Fermi level back.", "Only the nearest neighbours are listed, so longer bonds may be left out. HSE06 often makes so wide a gap too narrow, by a few tenths of an eV or, in the widest, by over 2 eV, so levels may lie further from one edge or both than is given, and one just inside the true gap may be missed. The edges' error also passes into the formation energies of charged states, and of those with a shallow or localised carrier."]}, "run_times": {"this_property": ["Our DFT code, r²SCAN single point (56 atoms, 12 k-points): 14 s on 16 vCPUs (AMD EPYC).", "Our DFT code, HSE06 single point (56 atoms, 8 k-points): 3.0 min on 32 vCPUs (AMD EPYC).", "Our DFT code, r²SCAN single point with band energies (56 atoms, 30 k-points, bands at 4 k-points): 21 s on 16 vCPUs (AMD EPYC).", "Our DFT code, r²SCAN DFPT Γ-point phonons, permittivity and Born charges with their ground state (56 atoms, 12 k-points, further k-points of its own for the field's response): 7.0 min on 16 vCPUs (AMD EPYC).", "pydefect, finite-size charge corrections, 10 runs: 2 to 3 s each on 4 vCPUs, summing to 27 s.", "Its runs, timed or not, include those on the perfect crystal, and any on an element, but not those behind its hull of competing phases."]}}